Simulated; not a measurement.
{"formula": "Mn2VGa", "space_group": "Fm-3m", "property": "a structure, formation energy and energy above competing phases from up to four learned potentials", "method": {"name": "a look by learned potentials, starting from the crystal as relaxed in r²SCAN", "program": "UPET 0.3.1; MACE 0.3.16; ASE 3.30", "run_in": "the learned potential PET-OMATPES", "as_run": ["Learned potentials relaxed the crystal again, with its symmetry kept, so the structure and all values here come from their relaxations and not from DFT's. They give no moments and no gap. This is PET-OMATPES's structure."], "in_general": "Up to four learned potentials, and not DFT, relax the crystal, its elements and its likeliest competing phases: PET-MAD 1.6 and PET-OMATPES, which learned r²SCAN, and PET-OMat and MACE-MPA-0, which learned PBE. The first that suits it gives the values. None has dispersion or tells magnetic orders apart. For nine in ten dense, nonmagnetic crystals, volume was within 1% of r²SCAN's, and energy above competing phases within 25 meV per atom. ASE relaxes each structure, and our own scripts compare their energies. A gas is taken as a solid, with a fixed correction to r²SCAN's gas in the potentials that learned that functional.", "caveats": ["In our tests against r²SCAN, PET-OMATPES's formation energies were typically 0.05 eV too low for each Mn (with a scatter of 0.07)."]}, "notes": ["potential | learned from | space group | volume (Å³ per atom) | formation energy (eV per atom) | height above the lowest mixture (meV per atom)", "In our tests against r²SCAN, PET-OMATPES's formation energies were typically 0.05 eV too low for each Mn (with a scatter of 0.07).", "Fixed settings of the potentials' relaxations of a crystal and its competing phases, unless a run says otherwise: BFGS moves the atoms and the cell together, in steps of up to 0.15 Å, until the forces are under 0.003 eV/Å or ten energies in a row lie within 0.04 meV per atom. It stops after 300 steps, or fewer in a cell of over 20 atoms, and has then settled only if its energy moved by under 2 meV per atom in the last fifth of those steps."], "caution": "Some of these results are doubtful; see the notes after them.", "structure": {"cell": {"a": 6.052}, "sites": [["Mn", "8c", 0.25, 0.25, 0.25], ["V", "4a", 0, 0, 0], ["Ga", "4b", 0.5, 0.5, 0.5]], "relaxed_in": "r²SCAN", "starting_structure": "a calculated one from the Materials Project"}, "values": {"volume_in_a_learned_potential_at_its_own_relaxed_structure_in_Å³_per_atom": 13.85, "formation_energy_in_a_learned_potential_at_its_own_relaxed_structures_in_eV_per_atom": -0.391, "energy_above_competing_phases_in_a_learned_potential_at_its_own_relaxed_structures_in_meV_per_atom": -84}, "notes_on_the_results": {"notes": ["Learned potentials relaxed the crystal again, with its symmetry kept, so the structure and all values here come from their relaxations and not from DFT's. They give no moments and no gap. This is PET-OMATPES's structure.", "Relaxed Mn₂VGa: space group Fm-3m, 4 atoms in the primitive cell, 13.85 Å³ per atom, 6.91 g/cm³", "{\"group\": \"Fm-3m\", \"cell\": {\"a\": 6.052}, \"sites\": [[\"Mn\", \"8c\", 0.25, 0.25, 0.25], [\"V\", \"4a\", 0, 0, 0], [\"Ga\", \"4b\", 0.5, 0.5, 0.5]]}", "Neighbours: Mn has 4 Ga at 2.62 Å, 4 V at 2.62 Å and 6 Mn at 3.03 Å. V has 8 Mn at 2.62 Å and 6 Ga at 3.03 Å. Ga has 8 Mn at 2.62 Å and 6 V at 3.03 Å.", "PET-OMATPES | r²SCAN | Fm-3m | 13.85 | −0.391 | −84", "PET-OMat | PBE | Fm-3m | 12.38 | −0.231 | −37", "MACE-MPA-0 | PBE | Fm-3m | 12.53 | −0.237 | −29", "Each potential's energies are on its own scale. It relaxed the elements too, and the listed phases that were likeliest to compete: 6 compounds of other formulas. In PET-OMATPES the energy above these competing phases is −84 meV per atom, which is the height above the mixture.", "PET-MAD is left out, since it learned from calculations without spin. Given the above, the following numbers count as no result, and can be far off. PET-MAD gave a volume of 11.79 Å³ per atom, a formation energy of −0.246 eV per atom and a height of 23 meV per atom above the lowest mixture.", "The lowest mixture isn't listed, since one of its compounds is held out so that predictions can be checked on it.", "Relaxing the crystal took 4 steps in PET-OMATPES (from PET-OMat's result), 4 steps in PET-OMat and 5 steps in MACE-MPA-0."]}, "run_times": {"this_calculation": ["The learned potentials MACE-MPA-0, PET-MAD, PET-OMat and PET-OMATPES, relaxation in each, 12 runs: from 19 s (4 atoms) to 36 s (10 atoms) on 4 vCPUs, summing to 5.3 min."]}}